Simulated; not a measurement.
{"formula": "Bi2MnPd3O8", "space_group": "P-1", "property": "electric field gradients and quadrupole couplings", "method": {"name": "r²SCAN+U (U = 1.7 eV on Mn)", "program": "dft", "known_error": "In our tests on 74 crystals, none a known magnet or with a U, 83 quadrupole couplings lay typically 10% from the measured ones, but small ones can be far off, and in four salts with nearly degenerate d orbitals Fe's Mössbauer splittings were mostly 1.6 to 3 times too large."}, "notes": ["The gradients are for atoms at rest. Vzz is the tensor's principal value of largest size. A coupling is the size of eQVzz/h, for the isotope's tabulated quadrupole moment Q (Stone, IAEA, INDC(NDS)-0833, 2021, and for Bi arXiv:2503.19488). A site's number counts its element's sites in the structure's order. The gradients are calculated with harder PAW data than usual, which can change the gradients at elements other than Bi by about a tenth.", "Spin–orbit coupling is left out, which can move the gradients at and beside Bi. In our tests it moved some heavy elements' by next to nothing, and Bi's in Bi₂Se₃ by over half.", "The gradients are those of the magnetic state, whose order, uneven filling of the orbitals or slight distortion can give a site a gradient or an asymmetry that the structure's symmetry forbids. Where it makes a site's atoms differ, the largest is given. An NQR line leaves out the hyperfine field of that order, which would split it.", "The remaining notes are on the crystal's structure and ground state.", "r²SCAN+U can choose the wrong magnetic order, or give one to a crystal that really has none."], "caution": "Some of these results are doubtful; see the notes after them.", "structure": {"cell": {"a": 5.608, "b": 6.016, "c": 6.442, "alpha": 114.08, "beta": 96.77, "gamma": 110.76}, "sites": [["Bi", "2i", 0.3554, 0.7413, 0.6474], ["Mn", "1a", 0, 0, 0], ["Pd", "1b", 0, 0, 0.5], ["Pd", "1c", 0, 0.5, 0], ["Pd", "1e", 0.5, 0.5, 0], ["O", "2i", 0.0226, 0.3732, 0.2484], ["O", "2i", 0.1316, 0.8971, 0.2201], ["O", "2i", 0.3397, 0.3593, 0.6462], ["O", "2i", 0.364, 0.1455, 0.9947]], "relaxed_in": "r²SCAN+U (U = 1.7 eV on Mn)", "starting_structure": "a guess, made by putting other elements into another crystal's structure, and relaxing or resizing it with learned potentials"}, "values": {"sites": {"Bi": {"Vzz_1e21_V_per_m2": -31.3, "asymmetry": 0.63, "Vzz_axis": "at 62° to its shortest bond (to O)", "isotope": "209Bi", "quadrupole_coupling_size_MHz": 319, "highest_NQR_line_MHz": 51.5}, "Mn": {"Vzz_1e21_V_per_m2": -2.09, "asymmetry": 0.33, "isotope": "55Mn", "quadrupole_coupling_size_MHz": 16.7, "highest_NQR_line_MHz": 4.9}, "Pd1": {"Vzz_1e21_V_per_m2": null}, "Pd2": {"Vzz_1e21_V_per_m2": null}, "Pd3": {"Vzz_1e21_V_per_m2": null}, "O1": {"Vzz_1e21_V_per_m2": 5.18, "asymmetry": 0.53, "isotope": "17O", "quadrupole_coupling_size_MHz": 3.21, "highest_NQR_line_MHz": 0.916}, "O2": {"Vzz_1e21_V_per_m2": -6.15, "asymmetry": 0.69, "isotope": "17O", "quadrupole_coupling_size_MHz": 3.81, "highest_NQR_line_MHz": 1.06}, "O3": {"Vzz_1e21_V_per_m2": -8.16, "asymmetry": 0.17, "isotope": "17O", "quadrupole_coupling_size_MHz": 5.05, "highest_NQR_line_MHz": 1.51}, "O4": {"Vzz_1e21_V_per_m2": 4.39, "asymmetry": 0.64, "isotope": "17O", "quadrupole_coupling_size_MHz": 2.72, "highest_NQR_line_MHz": 0.764}}}, "ground_state": {"method": "r²SCAN+U", "program": "dft", "energy_above_hull_meV_per_atom": 0, "magnetic_order": "ferromagnetic"}, "notes_on_the_results": {"notes": ["In 10²¹ V/m², Vzz comes out as −4.73 (asymmetry 0.98) at Pd1, −6.74 (asymmetry 0.45) at Pd2 and −4.62 (asymmetry 0.93) at Pd3. That isn't given as a value, since it's what is left of large parts that cancel, on which our codes have disagreed.", "By Löwdin's projections, Bi's p orbital along the axis of Vzz holds 0.62 electrons, and the two across it 0.53 each on average. These counts move charge from anions to cations, so they compare only between sites with like neighbours, and to about 0.03 electron. In our tests an imbalance of under 0.2 electron followed the gradient poorly.", "At Mn, O1, O2, O3 and O4, a coarser mesh of k-points may change the gradient by up to a quarter, or by 0.04 × 10²¹ V/m² where it is small.", "Where the asymmetry is near 1, Vzz's sign and axis say little.", "The remaining notes are on the crystal's structure and ground state.", "The electrons with a U may settle in several states, and this is the lowest that a search found in this cell.", "The ground state's Fermi level lies about 0.4 eV below a gap of about 0.4 eV, with 1 hole between them for every 14 atoms.", "The crystal comes out as a metal with its U, which suits insulators: a U favours moments, and an order of charges or orbitals that would open a gap can be missed."]}, "run_times": {"this_property": ["r²SCAN+U single point with electric field gradients (14 atoms, 1,200 k-points, spin-polarised, 800 eV cutoff): 3.6 min on 32 vCPUs (AMD EPYC).", "r²SCAN+U single point with electric field gradients (14 atoms, 576 k-points, spin-polarised, 800 eV cutoff): 3.4 min on 16 vCPUs (AMD EPYC).", "r²SCAN+U single point (14 atoms, 720 k-points, spin-polarised): 2.7 min on 16 vCPUs (AMD EPYC).", "Together these used 3.5 vCPU-hours."]}}